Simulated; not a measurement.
{"formula": "CaTi2SnO6", "space_group": "Amm2", "property": "band gap under pressure", "method": {"name": "r²SCAN, from cells of slightly less and more volume with the shape and atoms relaxed, at 0 K", "program": "dft", "known_error": "In our tests of r²SCAN on nine mostly stiff crystals without moments, the gap's dE/d ln V was on average 1.0 eV from the measured one and its dE/dP 7 meV per GPa, though a soft crystal's error per GPa can be many times that."}, "notes": ["The slopes leave out spin–orbit coupling, which can change them.", "The remaining notes are on the crystal's structure and ground state.", "The gap in r²SCAN is typically 20 to 30% too narrow, by our tests."], "values": {"gap_slope_with_pressure_meV_per_GPa": -44.9, "gap_slope_with_log_volume_eV": 3.64, "least_direct_gap_slope_with_log_volume_eV": 3.64, "hydrostatic_bulk_modulus_GPa": 81.1}, "structure": {"cell": {"a": 3.711, "b": 7.502, "c": 9.218}, "sites": [["Ca", "2a", 0, 0, 0], ["Ti", "4e", 0.5, 0.2485, 0.281], ["Sn", "2a", 0, 0, 0.4975], ["O", "2b", 0.5, 0, 0.366], ["O", "2b", 0.5, 0, 0.8191], ["O", "4d", 0, 0.2383, 0.3482], ["O", "4e", 0.5, 0.1964, 0.0974]], "relaxed_in": "r²SCAN", "starting_structure": "a calculated one, made by putting other elements into a structure from the Materials Project or the Crystallography Open Database and relaxing it with the learned potential PET-OMat"}, "ground_state": {"method": "r²SCAN", "program": "dft", "energy_above_hull_meV_per_atom": 39, "band_gap_eV": 1.95, "band_gap_with_spin_orbit_eV": 1.95, "magnetic_order": "none"}, "notes_on_the_results": {"notes": ["With 2% less and more volume (steps of 0.02 in ln V), and the shape and atoms relaxed, the pressure changes by +1.69 and −1.56 GPa, which is a bulk modulus of 81.1 GPa. Each 1% of volume changes a by 0.03%, b by 0.14% and c by 0.83%.", "The r²SCAN gap changes by −77 meV when squeezed and by +68 meV when stretched, so dE/d ln V is 3.64 eV and dE/dP is −44.9 meV per GPa.", "The gap stays direct, so the least direct gap has nearly the same slope."]}, "run_times": {"this_property": ["r²SCAN relaxation in a fixed cell, 6 runs (10 atoms, 300 k-points): from 7 s (2 steps) to 18 s (5 steps) on 16 vCPUs (AMD EPYC), summing to 73 s.", "r²SCAN single point with band energies, 3 runs (10 atoms, 72 k-points): from 10 s to 13 s (both of those: bands at 35 k-points) on 4 vCPUs (AMD EPYC), summing to 36 s.", "Together these used 22 vCPU-minutes."]}}